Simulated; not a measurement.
{"formula": "Ba2CoInO5", "space_group": "P2_1", "property": "Bader charges", "method": {"name": "r²SCAN+U (U = 2.3 eV on Co), with Bader's analysis of the density", "program": "our DFT code", "known_error": "In our tests on over 100 crystals, our DFT code's and VASP's mean charges of an element differed by 0.01 e in the median, and by about 0.3 e at most, in perchlorates, where our DFT code's match a calculation with all the electrons."}, "notes": ["Sites are numbered by element in the order of the structure's list, and are given only where an element's atoms differ by 0.05 e or more.", "A Bader charge is not an oxidation state: in a salt it's usually smaller, and in an alloy it also counts how the atoms share the space.", "Our own script averages the atoms' charges, and gives any maximum of the density on a bond between two like atoms of a non-metal or metalloid to those atoms.", "The remaining notes are on the crystal's structure and ground state.", "In our tests on oxides, the gap in r²SCAN with a U missed measured ones by 0.5 eV on average, and was about as often too wide as too narrow.", "r²SCAN+U can choose the wrong magnetic order, or give one to a crystal that really has none.", "With a U, an order of the d orbitals can distort a crystal far more than it really does."], "structure": {"cell": {"a": 3.455, "b": 10.867, "c": 7.762, "beta": 102.8}, "sites": [["Ba", "2a", 0.1114, 0, 0.2306], ["Ba", "2a", 0.1374, 0.3656, 0.2706], ["Co", "2a", 0.4319, 0.2361, 0.896], ["In", "2a", 0.2123, 0.6589, 0.4162], ["O", "2a", 0.0563, 0.6568, 0.111], ["O", "2a", 0.2873, 0.0305, 0.583], ["O", "2a", 0.3266, 0.2898, 0.6458], ["O", "2a", 0.3484, 0.6785, 0.6932], ["O", "2a", 0.4927, 0.8819, 0.0026]], "relaxed_in": "r²SCAN+U (U = 2.3 eV on Co)", "starting_structure": "a calculated one from the Alexandria database"}, "values": {"mean_charges_e": {"Ba": 1.56, "Co": 1.55, "In": 1.84, "O": -1.3}, "charges_of_unlike_sites_e": {"O1": -1.26, "O2": -1.36, "O3": -1.3, "O4": -1.39, "O5": -1.22}, "mean_basin_volumes_Å3": {"Ba": 22.7, "Co": 10.0, "In": 12.4, "O": 14.8}}, "ground_state": {"method": "r²SCAN+U", "program": "our DFT code", "energy_above_hull_meV_per_atom": 95, "magnetic_order": "antiferromagnetic"}, "notes_on_the_results": {"notes": ["The remaining notes are on the crystal's structure and ground state.", "The crystal's relaxation began in space group Cmc2_1 with 18 atoms in the primitive cell, and didn't keep that symmetry.", "The crystal lies 95 meV per atom above another structure of this formula, one from our own calculations in space group Imma."]}, "run_times": {"this_property": ["Our DFT code, r²SCAN+U single point with Bader charges (36 atoms, 72 k-points, spin-polarised): 97 s on 16 vCPUs (AMD EPYC)."]}}